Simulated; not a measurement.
{"formula": "Cu3(P2O7)2", "space_group": "P-1", "property": "magnetic ordering temperature, exchange couplings and magnons", "method": {"name": "r²SCAN fit to collinear orders' energies, with a classical Monte Carlo", "program": "The DFT code and UppASD 6.0.2", "known_error": "Our tests had too few crystals with such spins to give its error."}, "notes": ["The couplings are from the energies of collinear orders, with the relaxed crystal held. 27 runs were made, in cells of up to 42 atoms. The k-meshes have 48 to 96 points.", "The magnons are from linear spin-wave theory without anisotropy.", "This fit gave KCuF₃ five times its measured temperature, so with spins on Cu its temperatures may be far too high.", "The Curie–Weiss temperature is much rougher than an ordering temperature, and can have the wrong sign where couplings compete.", "A coupling's neighbours are the number of such pairs that an atom of its first site has, on average.", "An element's sites are numbered as they come in the structure.", "The remaining notes are on the crystal's structure and ground state.", "r²SCAN can choose the wrong magnetic order, or give one to a crystal that really has none."], "caution": "Some of these results are doubtful; see the notes after them.", "values": {"neel_temperature_K": 69, "mean_field_temperature_K": 135, "curie_weiss_temperature_K": -36, "model_keeps_the_order": true, "magnon_bandwidth_meV": 88, "fastest_magnon_speed_km_per_s": 12, "slowest_magnon_speed_km_per_s": 5.5, "mean_spins_with_what_they_induce_μB": {"Cu1": 1.0, "Cu2": 2.0}, "chief_couplings": [{"pair": "Cu2–Cu2", "distance_Å": 3.07, "neighbours": 1, "spins": "opposed", "J_meV": -4.4}, {"pair": "Cu2–Cu2", "distance_Å": 4.67, "neighbours": 2, "spins": "opposed", "J_meV": -1.2}, {"pair": "Cu2–Cu2", "distance_Å": 4.74, "neighbours": 1, "spins": "parallel", "J_meV": -1.2}, {"pair": "Cu2–Cu2", "distance_Å": 5.12, "neighbours": 1, "spins": "opposed", "J_meV": -14.3}, {"pair": "Cu2–Cu2", "distance_Å": 6.34, "neighbours": 1, "spins": "parallel", "J_meV": -2.9}, {"pair": "Cu1–Cu2", "distance_Å": 3.17, "neighbours": 2, "spins": "parallel", "J_meV": 15.0}, {"pair": "Cu1–Cu2", "distance_Å": 5.64, "neighbours": 2, "spins": "opposed", "J_meV": -3.9}, {"pair": "Cu1–Cu2", "distance_Å": 5.75, "neighbours": 2, "spins": "parallel", "J_meV": 0.9}, {"pair": "Cu1–Cu2", "distance_Å": 6.32, "neighbours": 2, "spins": "opposed", "J_meV": 2.0}]}, "structure": {"cell": {"a": 4.674, "b": 7.245, "c": 7.913, "alpha": 65.19, "beta": 83.33, "gamma": 69.55}, "sites": [["Cu", "1a", 0, 0, 0], ["Cu", "2i", -0.0069, 0.1781, 0.5593], ["P", "2i", 0.3683, 0.1439, 0.2001], ["P", "2i", 0.3821, 0.4558, 0.3252], ["O", "2i", 0.2284, 0.7015, 0.2564], ["O", "2i", 0.2256, 0.0343, 0.3873], ["O", "2i", 0.2243, 0.1571, 0.0347], ["O", "2i", 0.3025, 0.3882, 0.1716], ["O", "2i", 0.2732, 0.611, 0.6584], ["O", "2i", 0.2614, 0.3341, 0.5087], ["O", "2i", 0.2812, 0.9606, 0.7873]], "relaxed_in": "r²SCAN", "starting_structure": "a calculated one from the Materials Project"}, "ground_state": {"method": "r²SCAN", "program": "dft", "energy_above_hull_meV_per_atom": 51, "magnetic_order": "antiferromagnetic"}, "notes_on_the_results": {"notes": ["They are fitted to E = −Σ J e·e over pairs of unit vectors, so a positive J favours parallel spins. There are 16 couplings, out to 7.2 Å, which take in those of longer bonds. Of the couplings, 7 are too small to tell from none, and taken as none. The fit has no separate term for 3 bonds within that reach, the shortest at 5.66 Å, so their couplings are either missing or taken in by others. The fit misses the energies by 0.42 meV per spin, where those energies span 38 meV per spin. So large a misfit could hide weak couplings that matter, so the results are rough.", "All of one atom's couplings add up to: Cu1 +35.6, Cu2 +34.7 meV. In such a sum each counts as positive where it favours this order. In the model, parallel spins lie 17 meV per spin above this order, with the structure held.", "In the model this order is stable against every small turn, so no spiral, canting or other order lies lower.", "With the same couplings, quantum spins that all had one S would have mean-field and Curie–Weiss temperatures (S + 1)/S times as large as these classical ones. But the model's moments differ in size, and if the real spins do too, no such factor holds.", "The remaining notes are on the crystal's structure and ground state.", "The crystal's relaxation moved far from the starting structure.", "Without a U, the gap in r²SCAN of a compound with moments on an open d shell can be several times too narrow."]}, "run_times": {"this_property": ["r²SCAN single point, 27 runs (spin-polarised): from 12 s to 1.7 min (both of those: 42 atoms, 48 k-points) on 16 vCPUs, summing to 13 min.", "UppASD, classical Heisenberg Monte Carlo temperature scan with the model's ground state and spin waves (6 spins and 28 couplings per cell, supercells of some thousands of spins): 18 s on 16 vCPUs (Intel Xeon).", "Together these used 3.7 vCPU-hours."]}}